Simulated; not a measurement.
{"formula": "SrY5Mg6", "space_group": "Immm", "property": "magnetic ground state among collinear orders", "method": {"name": "r²SCAN", "program": "dft", "known_error": "On metals with no moment on V to Ni or in an f shell in our tests, it told rightly whether a magnet has a net moment or is an antiferromagnet in 4 of 7, gave moments to 7 of 18 that have no magnetic order, and made weak magnets' moments several times too large. Its competing phases and elements may have used any of our builds. Put on one zero, their energies agreed within 0.13 meV per atom in nine of ten, but about one magnetic run in fifty ended in another state."}, "notes": ["The moments are spins alone, and a site's is that within a sphere whose radius is about 0.4 of its atom's shortest bond.", "A label such as Y1 counts that element's sites, in the structure's order.", "r²SCAN can give a metal moments that are too large, or that the real one lacks, and can choose the wrong order."], "caution": "Some of these results are doubtful; see the notes after them.", "values": {"magnetic_order": "ferromagnetic", "kind_of_order_is_decided_in_this_method": true, "net_moment_μB_per_formula_unit": 0.1, "magnetisation_T": 0.004, "site_moments_μB": {"Y1": 0.14, "Y3": -0.06}, "spin_polarisation_at_fermi_level_percent": -3, "list_of_orders": [{"order": "weak moments", "energy_meV_per_magnetic_atom": 0}, {"order": "no moments", "energy_meV_per_magnetic_atom": 33}]}, "structure": {"cell": {"a": 5.47, "b": 7.763, "c": 16.398}, "sites": [["Sr", "2a", 0, 0, 0], ["Y", "2d", 0.5, 0, 0.5], ["Y", "4i", 0, 0, 0.3323], ["Y", "4j", 0.5, 0, 0.1649], ["Mg", "4h", 0, 0.2327, 0.5], ["Mg", "8l", 0, 0.2581, 0.1712]], "relaxed_in": "r²SCAN", "starting_structure": "a calculated one from the Alexandria database"}, "ground_state": {"method": "r²SCAN", "program": "dft", "energy_above_hull_meV_per_atom": 34}, "notes_on_the_results": {"notes": ["By their coarse meshes of k-points, the list's energies can be several meV off.", "The polarisation is averaged over about 0.1 eV, and is negative since it favours the minority spin.", "This is the lowest state found from seven collinear starts. The list's distances and energies, per magnetic atom, are from rougher runs with fewer k-points, on the structure relaxed from parallel spins. With the full k-points, and relaxed only where that promised a gain, the best other state, which has no moments, lies 30 meV per magnetic atom higher. The atoms that count as magnetic here are 1/5 of the Y."]}}